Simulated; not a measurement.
{"formula": "Sr2AgAu4Si3", "space_group": "P-4m2", "property": "orbital make-up of the electronic states", "method": {"name": "r²SCAN, with Löwdin's projections of the states", "program": "our DFT code", "known_error": "In our tests on 61 crystals, our DFT code and VASP agreed within 0.05 eV on a centre and 1 point on a share nine times in ten, but another choice of orbitals often changes a share by 10 to 60% of itself, and typically moves a centre by 0.1 eV, or by 0.3 for an early metal's d and 0.7 for a metal's p."}, "notes": ["Our DFT code projects the states on free atoms' orbitals, made orthogonal by Löwdin's method, and our own script averages over energy, so counts and shares are approximate.", "A shell's centre is the mean energy of the middle 80% of its filled states, over all its element's atoms, and its marks are the means around their 10% and 90% points. Its count includes its share of the bonds, so a formally empty shell has one too.", "Energies are from the Fermi level, and states are counted down to −12 eV, or −17 for Si 3p. A shell may have gaps between its marks, so its centre is a mean and needn't be a level. Weight in a distant band can pull a mark far out, and the centre too.", "Densities of states are of both spins, and are converged to about 5%, except beside narrow peaks and in dips. Those at the Fermi level are averaged over about 0.1 eV, so beside a steep edge they take in its tail.", "The rest of the states lies in shells that aren't named, such as most elements' outer s, or in no orbital, as between the atoms. Most metals' empty p shells aren't projected on, so their neighbours' counts and shares take in part of that weight.", "The empty d shell of Sr is projected on for the shares, and not for the counts.", "The d shell of Sr is wide enough to take in part of the neighbours' states, so its weight at the Fermi level can be too high.", "These states are calculated without spin–orbit coupling, which would split Au 5d."], "structure": {"cell": {"a": 4.457, "c": 10.41}, "sites": [["Sr", "2g", 0, 0.5, 0.251], ["Ag", "1a", 0, 0, 0], ["Au", "1c", 0.5, 0.5, 0.5], ["Au", "1d", 0, 0, 0.5], ["Au", "2g", 0, 0.5, 0.8581], ["Si", "1b", 0.5, 0.5, 0], ["Si", "2g", 0, 0.5, 0.6252]], "relaxed_in": "r²SCAN", "starting_structure": "a calculated one from the Alexandria database"}, "values": {"filled_shells": {"Ag 4d": {"electrons_per_atom": 9.9, "centre_eV": -4.9, "lower_mark_eV": -6.2, "upper_mark_eV": -3.4}, "Au 5d": {"electrons_per_atom": 9.6, "centre_eV": -5.27, "lower_mark_eV": -6.5, "upper_mark_eV": -3.5}, "Si 3p": {"electrons_per_atom": 3.4, "centre_eV": -3.24, "lower_mark_eV": -6.6, "upper_mark_eV": -0.5}}, "states_at_the_fermi_level_per_eV_per_atom": 0.32, "mean_states_per_eV_per_atom_in_ranges_from_the_fermi_level": {"−1.5 to 0 eV": 0.41, "−0.3 to 0 eV": 0.35, "0 to 0.3 eV": 0.34, "0 to 1.5 eV": 0.32}, "shares_at_the_fermi_level_percent": {"Si 3p": 45, "Sr 4d": 20, "Au 5d": 14, "Ag 4d": 1, "the rest": 20}, "states_at_the_fermi_level_per_eV_per_atom_of_its_element": {"Sr 4d": 0.33, "Ag 4d": 0.044, "Au 5d": 0.11, "Si 3p": 0.48}}, "ground_state": {"method": "r²SCAN", "program": "our DFT code", "energy_above_hull_meV_per_atom": 50, "magnetic_order": "none"}, "notes_on_the_results": {"notes": ["Within 1.5 eV of the Fermi level the density of states, per eV and atom and averaged over about 0.1 eV, is highest (0.47) at −0.60 eV. Within 1.5 eV of the Fermi level it is lowest (0.24) at the upper end of that range."]}, "run_times": {"this_property": ["Our DFT code, r²SCAN single point with density of states, 2 runs (10 atoms, 256 k-points, 1,575-point k-mesh for the density of states): 29 to 36 s each on 16 vCPUs (AMD EPYC).", "Of these, the runs added for the analysis of the shells (methods run: r²SCAN) used 7.7 vCPU-minutes.", "Of these, the runs added for the analysis of the Fermi level (methods run: r²SCAN) used 9.6 vCPU-minutes.", "A calculation may also rest on runs that weren't added for it."]}}